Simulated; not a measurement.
{"material": "ZrO2, stress-free", "series": ["Fluorite oxides, in a cell of 32 formula units, stress-free: the host changes"], "method": "Plane-wave PAW DFT in our DFT code, with static nuclei, in a neutral periodic cell of 32 formula units, Zr32O64. Structures were searched with the learned potential PET-MAD, which also proposed the steps, and relaxed on r²SCAN+rVV10's forces at the k-point (¼, ¼, ¼). Values in r²SCAN, PBEsol and LDA are each relaxed again in that functional, on its own lattice, and HSE06's are single points on the r²SCAN+rVV10 structures. Energies, gaps and charges are taken on four k-points that include Γ, after a search for lower electronic states, which also tries spin in the main method, and in the others if the gap is narrow. A gap is between the last filled and the first empty level there, a defect's included. The smooth cutoff is centred at 570 eV, or 510 eV in HSE06. The cell's edges are free and its angles held, but for the monoclinic phase's own. The polar phase's long axis is a, its polar and spacer layers alternate along b, and its polar axis is c. Space groups are those of the pure oxides. Each phase was tested for a plateau by relaxing its atoms further, towards 0.001 eV/Å, and then its cell if they moved, and any fall of over 0.5 meV per formula unit was kept. The RPA (with screening to 400 eV) and G₀W₀ are single points on r²SCAN's orbitals, with the r²SCAN+rVV10 structures folded back to their small cells (4×4×4 k-points for 12 atoms). Coordinations are Hoppe's effective ones, with their weighted bond lengths. Two cells' levels are lined up by the mean electrostatic potential at their O atoms. There is no vibrational, surface or interface energy.", "known_errors": ["The checks against measurements give mean differences, for r²SCAN+rVV10 unless another method is named. Our marks were set beforehand. A value's is in brackets, and changes between compositions or stresses have to be within 50% of their size, with 80% going the right way.", "The polar phase's lattice constants, against measured ones of HfO2 with Ce, Y or Zr and of ZrO2: 0.6% off on 16 values (mark 1%). This met our marks.", "The HSE06 gap, against a film of Hf0.5Zr0.5O2: 6% too high on 1 value (mark 10%). This met our marks.", "The tetragonal phase's energy over the monoclinic's at 0 K, against the heats of that change in hot HfO2 and ZrO2: 28% too high on 2 values (mark 30%); the change is 98% off. This missed our marks.", "Whether the dopants with which one lab found a high remanent polarisation (Y, La, Sr, Ba, Nd, Sm and Er) favour polar over monoclinic HfO2, at 6.25%, more than those with a low one (Al, Ga, In, Mg, Co and Ni): 42 of 42 pairs go the right way. This met our marks. The order within either group wasn't tested.", "Which way HfO2's phases move with more Y, Sr, Ba, Mg or Ce, against experiment: 5 of 6 go the right way. This met our marks. The wrong one is Mg's.", "Other dopants weren't checked, nor the effects of vacancies or strain.", "VASP's r²SCAN+rVV10 differs by 6% on 23 energies (of 36 meV per formula unit on average).", "In undoped crystals, on 33 energies (of 47 meV per formula unit on average), the differences from the RPA are 6% for r²SCAN+rVV10, 33% for r²SCAN, 13% for PBEsol, 35% for LDA and 50% for HSE06.", "A doped cell's stress-free phases are searched twice, the second time harder. So a lower form may remain.", "Another quasi-random arrangement of the dopants changed 84 energies between phases by 24% on average, and 28 meV per formula unit at most."], "energy_over_the_polar_phase_meV_per_formula_unit": {"monoclinic (P2₁/c)": {"r²SCAN+rVV10": -34.2, "r²SCAN": -50.4, "PBEsol": -52.7, "LDA": -39.5, "HSE06": -62.7, "RPA@r²SCAN": -39.3, "methods_agree_on_the_sign": "yes"}, "antipolar orthorhombic (Pbca)": {"r²SCAN+rVV10": -13.8, "r²SCAN": -10.0, "PBEsol": -11.2, "LDA": -13.2, "HSE06": -7.4, "methods_agree_on_the_sign": "yes"}, "tetragonal (P4₂/nmc)": {"r²SCAN+rVV10": 26.8, "r²SCAN": 30.4, "PBEsol": 26.0, "LDA": 10.1, "HSE06": 31.7, "RPA@r²SCAN": 24.3, "methods_agree_on_the_sign": "yes"}}, "lowest_of_these": {"r²SCAN+rVV10": "monoclinic", "r²SCAN": "monoclinic", "PBEsol": "monoclinic", "LDA": "monoclinic", "HSE06": "monoclinic"}, "phases": {"polar orthorhombic (Pca2₁)": {"search": "PET-MAD relaxed 1 start, of which 1 kept this phase, and r²SCAN+rVV10 refined 1.", "r²SCAN+rVV10": {"a_b_c_A": [5.271, 5.061, 5.083], "volume_per_cation_site_A3": 33.89, "by_element": {"Zr": {"coordination": 6.8, "bond_A": 2.147, "bader_charge_e": 2.69}, "O": {"coordination": 3.4, "bond_A": 2.145, "bader_charge_e": -1.35}}, "mean_anion_shifts_from_fluorite_A": {"tetragonal_along_a": 0.358, "polar_along_c": 0.288, "antipolar_along_c": 0.281}}, "r²SCAN": {"a_b_c_A": [5.286, 5.072, 5.097]}, "PBEsol": {"a_b_c_A": [5.257, 5.051, 5.071]}, "LDA": {"a_b_c_A": [5.213, 5.016, 5.031]}, "gap_eV": {"r²SCAN+rVV10": 4.4, "r²SCAN": 4.4, "PBEsol": 3.87, "LDA": 3.9, "HSE06": 5.52, "G₀W₀@r²SCAN": 5.76}}, "monoclinic (P2₁/c)": {"search": "PET-MAD relaxed 1 start, of which 1 kept this phase, and r²SCAN+rVV10 refined 1.", "r²SCAN+rVV10": {"a_b_c_A": [5.293, 5.129, 5.23], "angles_deg": [90.0, 90.0, 99.2], "volume_per_cation_site_A3": 35.04, "by_element": {"Zr": {"coordination": 6.7, "bond_A": 2.142, "bader_charge_e": 2.68}, "O": {"coordination": 3.4, "bond_A": 2.143, "bader_charge_e": -1.34}}}, "r²SCAN": {"a_b_c_A": [5.337, 5.156, 5.22], "angles_deg": [90.0, 90.0, 99.4]}, "PBEsol": {"a_b_c_A": [5.296, 5.128, 5.21], "angles_deg": [90.0, 90.0, 99.6]}, "LDA": {"a_b_c_A": [5.241, 5.085, 5.182], "angles_deg": [90.0, 90.0, 99.5]}, "gap_eV": {"r²SCAN+rVV10": 4.15, "r²SCAN": 4.16, "PBEsol": 3.59, "LDA": 3.61, "HSE06": 5.22}, "last_filled_and_first_empty_levels'_shifts_from_the_polar_phase_eV": {"HSE06": [0.0, -0.29]}}, "antipolar orthorhombic (Pbca)": {"search": "PET-MAD relaxed 1 start, of which 1 kept this phase, and r²SCAN+rVV10 refined 1.", "r²SCAN+rVV10": {"a_b_c_A": [5.26, 5.032, 5.083], "volume_per_cation_site_A3": 33.64, "by_element": {"Zr": {"coordination": 6.8, "bond_A": 2.15, "bader_charge_e": 2.69}, "O": {"coordination": 3.5, "bond_A": 2.148, "bader_charge_e": -1.35}}}, "r²SCAN": {"a_b_c_A": [5.27, 5.045, 5.098]}, "PBEsol": {"a_b_c_A": [5.248, 5.022, 5.071]}, "LDA": {"a_b_c_A": [5.211, 4.986, 5.031]}, "gap_eV": {"r²SCAN+rVV10": 4.37, "r²SCAN": 4.35, "PBEsol": 3.82, "LDA": 3.84, "HSE06": 5.49}, "last_filled_and_first_empty_levels'_shifts_from_the_polar_phase_eV": {"HSE06": [-0.13, -0.15]}}, "tetragonal (P4₂/nmc)": {"search": "PET-MAD relaxed 1 start, of which 1 kept this phase, and r²SCAN+rVV10 refined 1.", "r²SCAN+rVV10": {"a_b_c_A": [5.201, 5.082, 5.082], "volume_per_cation_site_A3": 33.58, "by_element": {"Zr": {"coordination": 6.7, "bond_A": 2.156, "bader_charge_e": 2.7}, "O": {"coordination": 3.3, "bond_A": 2.156, "bader_charge_e": -1.35}}}, "r²SCAN": {"a_b_c_A": [5.227, 5.092, 5.093]}, "PBEsol": {"a_b_c_A": [5.178, 5.069, 5.069]}, "LDA": {"a_b_c_A": [5.112, 5.031, 5.031]}, "gap_eV": {"r²SCAN+rVV10": 4.6, "r²SCAN": 4.6, "PBEsol": 4.01, "LDA": 3.98, "HSE06": 5.71}, "last_filled_and_first_empty_levels'_shifts_from_the_polar_phase_eV": {"HSE06": [-0.22, -0.02]}}, "non-polar orthorhombic (Pbcn)": {"search": "PET-MAD relaxed 1 start, of which 1 kept this phase, and r²SCAN+rVV10 refined 1.", "not_found": "In r²SCAN+rVV10 it relaxed to a structure nearer to the tetragonal phase. It ended 0.01 Å rms from the pure tetragonal phase, with 0 atoms over 0.7 Å from its sites, and 1% of the way to the polar phase. That end lies at +26.8 meV per formula unit from the polar phase."}}, "r²SCAN+rVV10_structure_of_the_polar_phase": {"cell_A": [[10.541, 0.0, 0.0], [0.0, 10.122, 0.0], [0.0, 0.0, 10.165]], "fractional_positions": {"Zr": "0.0153 0.0085 0.0000; 0.0153 0.0085 0.5000; 0.9847 0.2415 0.2500; 0.9847 0.2415 0.7500; 0.0153 0.5085 0.0000; 0.0153 0.5085 0.5000; 0.9847 0.7415 0.2500; 0.9847 0.7415 0.7500; 0.2346 0.0085 0.2500; 0.2346 0.0085 0.7500; 0.2654 0.2415 0.0000; 0.2654 0.2415 0.5000; 0.2346 0.5085 0.2500; 0.2346 0.5085 0.7500; 0.2654 0.7415 0.0000; 0.2654 0.7415 0.5000; 0.5153 0.0085 0.0000; 0.5153 0.0085 0.5000; 0.4847 0.2415 0.2500; 0.4847 0.2415 0.7500; 0.5153 0.5085 0.0000; 0.5153 0.5085 0.5000; 0.4847 0.7415 0.2500; 0.4847 0.7415 0.7500; 0.7346 0.0085 0.2500; 0.7346 0.0085 0.7500; 0.7654 0.2415 0.0000; 0.7654 0.2415 0.5000; 0.7346 0.5085 0.2500; 0.7346 0.5085 0.7500; 0.7654 0.7415 0.0000; 0.7654 0.7415 0.5000", "O": "0.1341 0.1440 0.1257; 0.1159 0.1440 0.3757; 0.1341 0.1440 0.6257; 0.1159 0.1440 0.8757; 0.0662 0.4101 0.1810; 0.1837 0.4101 0.4310; 0.0662 0.4101 0.6810; 0.1837 0.4101 0.9310; 0.1341 0.6440 0.1257; 0.1159 0.6440 0.3757; 0.1341 0.6440 0.6257; 0.1159 0.6440 0.8757; 0.0662 0.9101 0.1810; 0.1837 0.9101 0.4310; 0.0662 0.9101 0.6810; 0.1837 0.9101 0.9310; 0.3840 0.1060 0.1257; 0.3659 0.1060 0.3757; 0.3840 0.1060 0.6257; 0.3659 0.1060 0.8757; 0.3162 0.3399 0.1811; 0.4338 0.3399 0.4310; 0.3162 0.3399 0.6811; 0.4338 0.3399 0.9310; 0.3840 0.6060 0.1257; 0.3659 0.6060 0.3757; 0.3840 0.6060 0.6257; 0.3659 0.6060 0.8757; 0.3162 0.8399 0.1811; 0.4338 0.8399 0.4310; 0.3162 0.8399 0.6811; 0.4338 0.8399 0.9310; 0.6341 0.1440 0.1257; 0.6159 0.1440 0.3757; 0.6341 0.1440 0.6257; 0.6159 0.1440 0.8757; 0.5662 0.4101 0.1810; 0.6837 0.4101 0.4310; 0.5662 0.4101 0.6810; 0.6837 0.4101 0.9310; 0.6341 0.6440 0.1257; 0.6159 0.6440 0.3757; 0.6341 0.6440 0.6257; 0.6159 0.6440 0.8757; 0.5662 0.9101 0.1810; 0.6837 0.9101 0.4310; 0.5662 0.9101 0.6810; 0.6837 0.9101 0.9310; 0.8840 0.1060 0.1257; 0.8659 0.1060 0.3757; 0.8840 0.1060 0.6257; 0.8659 0.1060 0.8757; 0.8162 0.3399 0.1811; 0.9338 0.3399 0.4310; 0.8162 0.3399 0.6811; 0.9338 0.3399 0.9310; 0.8840 0.6060 0.1257; 0.8659 0.6060 0.3757; 0.8840 0.6060 0.6257; 0.8659 0.6060 0.8757; 0.8162 0.8399 0.1811; 0.9338 0.8399 0.4310; 0.8162 0.8399 0.6811; 0.9338 0.8399 0.9310"}}, "run_times": ["one phase's search with PET-MAD, and its r²SCAN+rVV10 relaxations in our DFT code, 5 runs (96 atoms): 53 to 155 s each on 4 vCPUs (AMD EPYC).", "tighter r²SCAN+rVV10 relaxations of the phases in our DFT code, 4 runs (96 atoms): 43 to 56 s each on 8 vCPUs (AMD EPYC, Intel Xeon).", "r²SCAN+rVV10 single points in our DFT code, with a search for lower electronic states and Bader charges (96 atoms): 902 s on 8 vCPUs (AMD EPYC).", "the phases, bands and saddle relaxed again in r²SCAN, in our DFT code, with steps from PET-MAD (96 atoms): 1,467 s on 4 vCPUs (AMD EPYC).", "tighter r²SCAN relaxations of the phases in our DFT code (96 atoms): 396 s on 8 vCPUs (AMD EPYC).", "r²SCAN single points in our DFT code, with a search for lower electronic states (96 atoms): 366 s on 8 vCPUs (AMD EPYC).", "the phases, bands and saddle relaxed again in PBEsol, in our DFT code, with steps from PET-MAD (96 atoms): 990 s on 4 vCPUs (AMD EPYC).", "tighter PBEsol relaxations of the phases in our DFT code (96 atoms): 162 s on 8 vCPUs (Intel Xeon).", "PBEsol single points in our DFT code, with a search for lower electronic states (96 atoms): 93 s on 8 vCPUs (AMD EPYC).", "the phases, bands and saddle relaxed again in LDA, in our DFT code, with steps from PET-MAD (96 atoms): 3,223 s on 4 vCPUs (AMD EPYC).", "tighter LDA relaxations of the phases in our DFT code (96 atoms): 167 s on 8 vCPUs (Intel Xeon).", "LDA single points in our DFT code, with a search for lower electronic states (96 atoms): 77 s on 8 vCPUs (AMD EPYC).", "HSE06 single points in our DFT code, with a search for lower electronic states (96 atoms): 64 s on one H200.", "single point with r²SCAN, then the RPA, in our DFT code, 6 runs (12 atoms): 16 to 24 s each on one H200.", "single point with r²SCAN, then GW, in our DFT code (12 atoms): 16 s on one H200.", "r²SCAN+rVV10 single points in our DFT code, with a search for lower electronic states (96 atoms): 75 s on 16 vCPUs (AMD EPYC).", "HSE06 single points in our DFT code, with a search for lower electronic states (96 atoms): 55 s on one H100."]}